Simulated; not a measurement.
{"formula": "Sc3Bi2", "space_group": "P4/m", "property": "relaxed structure and formation energy", "method": {"name": "r²SCAN+rVV10", "program": "dft", "known_error": "On compounds with a large volume per atom in our tests, it missed measured formation enthalpies by 0.06 eV per atom and volumes by 1.7% on average. Its competing phases and elements may have used any of our builds. Put on one zero, their energies agreed within 0.13 meV per atom in nine of ten, but about one magnetic run in fifty ended in another state."}, "notes": ["A learned potential took the relaxation's first steps, and DFT finished it. No distortion of lower symmetry was looked for, except any that an order of spins or orbitals brings, so the crystal may be unstable against one.", "The values with spin–orbit coupling rest on a further run, with no atom moved and the spins started along c. All the others leave it out. In our tests on four compounds of Pb, formation energies lay 0.12 eV per atom below measured enthalpies on average without the coupling, and 0.03 below with it.", "The hull is built from a list of measured and predicted phases of these elements, in the same method. Most of those were relaxed by a learned potential and then loosely by DFT, which in a few left the potential's cell as it was.", "In our tests the cohesive energies of 22 transition metals missed by 0.4 eV per atom on average, and a compound carries its elements' errors in proportion.", "Without spin–orbit coupling, which lowers free atoms of Tl, Pb, Bi and Po, the cohesive energy is too high.", "The states at the Fermi level are averaged over about 0.1 eV.", "A label such as Sc1 counts that element's sites, in the structure's order.", "The formation energy is relative to hcp Sc (ferromagnetic in r²SCAN+rVV10, unlike the real metal; the moments lower that metal by about 40 meV per Sc atom) and rhombohedral Bi.", "r²SCAN+rVV10 can give a metal moments that are too large, or that the real one lacks, and can choose the wrong order."], "caution": "Some of these results are doubtful; see the notes after them.", "values": {"formation_energy_eV_per_atom": -0.717, "energy_above_hull_meV_per_atom": 43, "cohesive_energy_eV_per_atom": 4.26, "band_gap_eV": 0.0, "states_at_fermi_level_per_eV_per_atom": 0.72, "unenhanced_sommerfeld_coefficient_mJ_per_K2_per_mol_of_atoms": 1.7, "density_g_per_cm3": 7.13, "volume_Å3_per_atom": 25.76, "magnetic_order": "ferromagnetic", "kind_of_order_is_decided_in_this_method": false, "net_moment_μB_per_formula_unit": 1.58, "formation_energy_with_spin_orbit_eV_per_atom": -0.689, "band_gap_with_spin_orbit_eV": 0.0, "states_at_fermi_level_with_spin_orbit_per_eV_per_atom": 0.71, "dimensions_of_bonding": 3, "is_polar": false, "nearest_neighbours_Å": {"Sc–Bi": 2.92}, "neighbours": {"Sc1": "4 Bi at 2.94 Å and 8 Sc at 3.34 Å [cuboctahedron]", "Sc2": "4 Bi at 3.22 Å and 8 Sc at 3.24 Å [cuboctahedron]", "Sc3": "6 Bi (2 at 2.92 and 4 at 3.20 Å) [octahedron, angles 81 to 99°]", "Sc4": "5 Bi (1 at 2.92, 2 at 3.08 and 2 at 3.11 Å) and 4 Sc (2 at 3.24 and 2 at 3.51 Å)", "Sc5": "5 Bi (1 at 2.98, 2 at 2.99 and 2 at 3.00 Å) and 4 Sc (2 at 3.34 and 2 at 3.68 Å)", "Bi1": "7 Sc at 2.92 to 3.00 Å", "Bi2": "8 Sc at 2.98 to 3.22 Å"}, "lowest_mixture_of_other_formulas": [{"formula": "Sc5Bi3", "space_group": "Pnma", "share_of_atoms": 0.8, "formation_energy_eV_per_atom": -0.734, "structure_is_from": "the Materials Project"}, {"formula": "ScBi", "space_group": "P6_3/mmc", "share_of_atoms": 0.2, "formation_energy_eV_per_atom": -0.864, "structure_is_from": "our own calculations"}], "energy_above_that_mixture_meV_per_atom": 43}, "structure": {"cell": {"a": 11.109, "c": 4.175}, "sites": [["Sc", "1a", 0, 0, 0], ["Sc", "1d", 0.5, 0.5, 0.5], ["Sc", "2e", 0, 0.5, 0], ["Sc", "4j", 0.32, 0.3677, 0], ["Sc", "4k", 0.1035, 0.7898, 0.5], ["Bi", "4j", 0.0847, 0.2511, 0], ["Bi", "4k", 0.2137, 0.5456, 0.5]], "relaxed_in": "r²SCAN+rVV10", "before_relaxation": {"source": "a guess, made by putting other elements into another crystal's structure, and relaxing or resizing it with learned potentials", "space_group": "P4/m", "cell": {"a": 11.179, "c": 4.186}, "sites": [["Sc", "1a", 0, 0, 0], ["Sc", "1d", 0.5, 0.5, 0.5], ["Sc", "2e", 0, 0.5, 0], ["Sc", "4j", 0.3214, 0.3666, 0], ["Sc", "4k", 0.1023, 0.7911, 0.5], ["Bi", "4j", 0.0851, 0.2518, 0], ["Bi", "4k", 0.2142, 0.5456, 0.5]]}}, "notes_on_the_results": {"notes": ["Another structure of this formula, one built by analogy in space group Pnma, lies 6 meV per atom above the crystal.", "The relaxed crystal is itself among the listed phases, one built by analogy with a form of Sc₃As₂.", "The magnetic order is undecided, since the lowest states are too close to rank with confidence."]}, "run_times": {"relaxation_and_ground_state": ["The learned potential PET-MAD, first guess at the structure, which DFT may not use (20 atoms): 9 s on 4 vCPUs (AMD EPYC).", "r²SCAN+rVV10 single point (20 atoms, 16 k-points, spin-polarised): 47 s on 4 vCPUs (Intel Xeon).", "r²SCAN+rVV10 single point, 48 runs: from 6 s (20 atoms, 80 k-points, light settings) to 4.8 min (40 atoms, 54 k-points, spin-polarised, light settings) on 16 vCPUs, summing to 50 min.", "r²SCAN+rVV10 relaxation, 5 runs (spin-polarised): from 33 s (20 atoms, 80 k-points, 4 steps) to 4.3 min (40 atoms, 54 k-points, 4 steps) on 16 vCPUs (Intel Xeon), summing to 14 min.", "r²SCAN+rVV10 single point (20 atoms, 80 k-points, spin-polarised, light settings): 3.5 min on 16 vCPUs (Intel Xeon).", "r²SCAN+rVV10 single point with band energies (20 atoms, 192 k-points, bands at 85 k-points, spin-polarised): 88 s on 16 vCPUs (Intel Xeon).", "r²SCAN+rVV10 single point with density of states (20 atoms, 63 k-points, 504-point k-mesh for the density of states, spin-polarised): 52 s on 16 vCPUs (Intel Xeon).", "r²SCAN+rVV10+SOC single point with density of states (20 atoms, 63 k-points, 504-point k-mesh for the density of states): 3.9 min on 16 vCPUs (Intel Xeon).", "Together these used 20 vCPU-hours."]}}